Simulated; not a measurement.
{"step": "Si–Si + NH₃ → Si–NH₂ + H–Si", "site": "a vacancy of O", "place": "5.4 Å into the amorphous SiO₂ from interface 1, amorphous InGaZnO₄ under amorphous SiO₂", "stack": "amorphous SiO₂ on amorphous InGaZnO₄ (model 2)", "series": ["the reactions of one O vacancy (at O130, a vacancy of O) in a stack of amorphous SiO₂ on amorphous InGaZnO₄ (model 2), by the reagent", "the step Si–Si + NH₃ → Si–NH₂ + H–Si, at the O vacancy of amorphous SiO₂ in a stack of amorphous SiO₂ on amorphous InGaZnO₄ (model 2), by its depth at interface 1, amorphous InGaZnO₄ under amorphous SiO₂"], "model": "The clean cell has 245 atoms and is 11.0 × 11.0 Å in the plane. It repeats 14 Å of amorphous InGaZnO₄ and 13 Å of amorphous SiO₂, with no vacuum. The periodic stack has 14 Å of amorphous InGaZnO₄ and 13 Å of amorphous SiO₂, with two abrupt interfaces and no hydrogen. Both glasses were melted and quenched together, with walls to keep their cations from mixing, on the learned potential NEP89, and then annealed on the learned potential PET-MAD, while a restraint kept the layers from polarising along the normal. This one was chosen from 8 that r²SCAN relaxed, by their energies, gaps, built-in fields and odd coordinations. r²SCAN aged it by keeping whichever of 280 local disturbances lowered it, and relaxed its atoms and its period at a fixed area. It is one model of many possible local structures.", "method": "Plane-wave PAW DFT in our DFT code, with waves that fade out about a cutoff of 510 eV and end at 561, the one k-point (¼, ¼, ¼) and 0.01 eV of Gaussian smearing. A model of springs sketched routes for this step, with its possible partners and the sides from which they meet. A learned potential followed those, and proposed 2 routes. The meta-GGA r²SCAN took a single point at each one's top, and relaxed the ends of each, with all atoms free in a fixed lattice. It ran a climbing-image nudged elastic band of five inner images on 2 of them, and the one with about the lowest top is given, with a preference for the named bonds and for low ends. The screened hybrid HSE06 then relaxed that route's ends and band again. The values in the double range-separated hybrid HISS are single points on HSE06's structures. The values in r²SCAN+rVV10 and the GGA RPBE are single points on r²SCAN's structures. The periodic images of each stage's fitted dipole are removed by this study's own model of layered dielectrics. Every functional's start, top and end were solved with a search for lower electronic states. This is one step at one site of one model, and another mechanism can be lower. The energies have no vibrations, tunnelling or temperature.", "known_errors": "Against 10 measured activation energies of H₂'s reaction with dangling bonds and of the H's loss, with zero-point terms, HSE06 was 0.35 eV off on average (16% of their size). That missed our marks, but beat predicting no change between like cases. The others' mean misses were: HISS 0.36 eV (17%), r²SCAN 0.39 eV (18%). At the Si and Ge of a channel, its barriers counted from H₂ in the gas were on average 0.33 eV too low (21%), and its energies to free an H atom 0.48 eV too high (18%). Some of the measured barriers count from H₂ dissolved in the oxide, which could move that first error by 0.1 eV (6%) either way. Those are all in Si, SiGe, SiC or SiO₂, and no other material's, passivant's or step's energy was checked. In 162 cases drawn at random, a wider search from another seed found a top over 0.1 eV lower in r²SCAN for 11, by up to 1.05 eV (65% of its barrier). In 124 cases, VASP's r²SCAN barrier on the same structures differed by 0.01 eV on average (0.9%). A site alone was relaxed once from the clean stack's structure, with no search for lower forms. ", "conventions": "The reaction energy is the end's less the start's. Each is this route's own local minimum, with the reactants or the products side by side, and their lowest form can lie well under it. Atoms keep their numbers in the clean stack, but for added ones and the site's own H, which follow those, and z runs across the layers. Each near atom is given in one periodic image, so a bond may cross the cell's edge. An IAO charge is an atom's charge in our DFT code's intrinsic atomic orbitals.", "bonds_in_HSE06": {"broken": ["Si152–Si170", "N246–H249"], "formed": ["Si152–N246", "Si170–H249"]}, "barrier_eV": {"HSE06": 2.56, "HISS": 2.81, "r²SCAN": 2.52, "r²SCAN+rVV10": 2.51, "RPBE": 2.21}, "reverse_barrier_eV": {"HSE06": 1.93, "HISS": 2.21, "r²SCAN": 1.98, "r²SCAN+rVV10": 1.96, "RPBE": 1.67}, "reaction_energy_eV": {"HSE06": 0.63, "HISS": 0.6, "r²SCAN": 0.54, "r²SCAN+rVV10": 0.55, "RPBE": 0.54}, "eV over the neutral site alone and NH₃ in the gas": {"start": {"HSE06": -0.24, "HISS": -0.3, "r²SCAN": -0.49, "r²SCAN+rVV10": -0.75, "RPBE": 0.13}, "top": {"HSE06": 2.32, "HISS": 2.51, "r²SCAN": 2.02, "r²SCAN+rVV10": 1.76, "RPBE": 2.34}, "end": {"HSE06": 0.39, "HISS": 0.3, "r²SCAN": 0.04, "r²SCAN+rVV10": -0.2, "RPBE": 0.67}}, "agreement_of_the_functionals": {"spread_of_the_barrier": "0.60 eV, or 23% of HSE06's barrier", "all_give_the_reaction_energy_one_sign": true}, "paths": {"HSE06": {"distance_along_it_angstrom": [0.0, 2.0, 2.93, 4.71, 6.85, 8.16, 9.4], "uncorrected_energy_eV": [0.0, 0.06, 0.08, 0.37, 2.56, 0.84, 0.63], "lengths_angstrom": {"Si152–Si170": [2.35, 2.36, 2.35, 2.42, 3.44, 3.67, 3.63], "Si152–N246": [3.11, 3.13, 2.86, 2.12, 1.83, 1.7, 1.69], "Si170–H249": [3.19, 3.58, 3.46, 2.87, 1.89, 1.44, 1.45], "N246–H249": [1.01, 1.01, 1.01, 1.01, 1.16, 2.32, 2.43]}}, "r²SCAN": {"distance_along_it_angstrom": [0.0, 1.79, 3.06, 4.97, 6.75, 8.12, 9.31], "uncorrected_energy_eV": [0.0, 0.08, 0.11, 0.59, 2.52, 0.72, 0.54], "lengths_angstrom": {"Si152–Si170": [2.36, 2.36, 2.35, 2.51, 3.44, 3.67, 3.64], "Si152–N246": [3.13, 3.15, 2.79, 2.07, 1.84, 1.7, 1.69], "Si170–H249": [3.22, 3.57, 3.44, 2.73, 1.91, 1.44, 1.45], "N246–H249": [1.01, 1.01, 1.01, 1.02, 1.15, 2.37, 2.45]}}}, "hydrogen's_vibrations_in_r²SCAN": {"moving_atoms_with_all_others_held": ["H249"], "harmonic_modes_per_cm": {"start": [839, 1227, 3434], "top": ["636i", 1347, 1650], "end": [881, 968, 2350]}, "zero_point_energy_to_add_eV": {"barrier": {"H": -0.155, "D": -0.11}, "reverse_barrier": {"H": -0.075, "D": -0.053}, "reaction_energy": {"H": -0.081, "D": -0.057}}}, "rates": {"about": "Estimates as (kT/h) exp(−barrier/kT), with any zero-point term above, and with no entropy or tunnelling. They are for atoms that already lie as at that end, so the supply of a reactant isn't in them. A barrier under 0.15 eV has none, nor has a path with no top between its ends, or an end that is held or that lies over a dip. The isotope ratio is from the harmonic partition functions of the modes above. An error of 0.1 eV is a factor of 18 at 125 °C, and of 6 at 400 °C.", "forward at 125 °C": {"log10_per_second": {"HSE06": -17.5, "HISS": -20.7, "r²SCAN": -17.0, "r²SCAN+rVV10": -16.9, "RPBE": -13.1}, "spread_in_decades": 7.6, "rate_over_that_with_D_for_every_moving_H": 4.0}, "forward at 400 °C": {"log10_per_second": {"HSE06": -4.9, "HISS": -6.7, "r²SCAN": -4.6, "r²SCAN+rVV10": -4.5, "RPBE": -2.2}, "spread_in_decades": 4.5, "rate_over_that_with_D_for_every_moving_H": 2.4}, "reverse at 125 °C": {"log10_per_second": {"HSE06": -10.6, "HISS": -14.1, "r²SCAN": -11.2, "r²SCAN+rVV10": -10.9, "RPBE": -7.3}, "spread_in_decades": 6.8, "rate_over_that_with_D_for_every_moving_H": 2.1}, "reverse at 400 °C": {"log10_per_second": {"HSE06": -0.7, "HISS": -2.8, "r²SCAN": -1.1, "r²SCAN+rVV10": -1.0, "RPBE": 1.2}, "spread_in_decades": 4.0, "rate_over_that_with_D_for_every_moving_H": 1.7}}, "electrons_in_HSE06": {"gap of amorphous InGaZnO₄, eV": 2.62, "start": {"iao_charges": {"N246": -0.86, "H247": 0.3, "H248": 0.31, "H249": 0.3, "Si170": 1.39, "Si152": 1.4}, "localised orbitals over the valence edge of amorphous InGaZnO₄": [{"eV": -0.42, "spin": "both", "filling": 1.0, "largest_shares": {"N246": 0.1, "Si170": 0.06, "Si152": 0.06, "O194": 0.05}}, {"eV": 0.39, "spin": "both", "filling": 1.0, "largest_shares": {"N246": 0.41, "Si152": 0.12, "Si170": 0.11}}]}, "top": {"iao_charges": {"N246": -0.78, "H247": 0.34, "H248": 0.34, "H249": 0.19, "Si170": 1.04, "Si152": 1.77}, "localised orbitals over the valence edge of amorphous InGaZnO₄": [{"eV": 2.61, "spin": "both", "filling": 1.0, "largest_shares": {"Si170": 0.33, "H249": 0.23, "N246": 0.09, "O97": 0.07}}]}, "end": {"iao_charges": {"N246": -0.96, "H247": 0.32, "H248": 0.31, "H249": -0.2, "Si170": 1.58, "Si152": 1.75}, "localised orbitals over the valence edge of amorphous InGaZnO₄": [{"eV": 0.52, "spin": "both", "filling": 1.0, "largest_shares": {"N246": 0.56}}]}}, "ends_in_HSE06": {"start": [{"atom": "N246", "bonds_angstrom": {"H249": 1.011, "H247": 1.013, "H248": 1.015}, "bond_angles_degrees": [105.1, 105.2, 106.2]}, {"atom": "H247", "bonds_angstrom": {"N246": 1.013}}, {"atom": "H248", "bonds_angstrom": {"N246": 1.015}}, {"atom": "H249", "bonds_angstrom": {"N246": 1.011}}, {"atom": "Si170", "bonds_angstrom": {"O194": 1.625, "O97": 1.626, "O118": 1.649, "Si152": 2.355}, "bond_angles_degrees": [100.0, 102.9, 106.5, 107.7, 109.8, 128.6]}, {"atom": "Si152", "bonds_angstrom": {"O95": 1.641, "O213": 1.648, "O220": 1.653, "Si170": 2.355}, "bond_angles_degrees": [105.2, 106.0, 108.8, 110.4, 110.9, 115.1]}], "end": [{"atom": "N246", "bonds_angstrom": {"H247": 1.003, "H248": 1.006, "Si152": 1.688}, "bond_angles_degrees": [111.7, 121.0, 122.6]}, {"atom": "H247", "bonds_angstrom": {"N246": 1.003}}, {"atom": "H248", "bonds_angstrom": {"N246": 1.006}}, {"atom": "H249", "bonds_angstrom": {"Si170": 1.451}}, {"atom": "Si170", "bonds_angstrom": {"H249": 1.451, "O194": 1.616, "O118": 1.62, "O97": 1.634}, "bond_angles_degrees": [100.6, 102.8, 104.6, 106.8, 118.5, 124.7]}, {"atom": "Si152", "bonds_angstrom": {"O213": 1.644, "O220": 1.648, "O95": 1.667, "N246": 1.688}, "bond_angles_degrees": [99.6, 101.2, 101.7, 103.8, 126.5, 126.9]}]}, "near_atoms_in_HSE06_angstrom": {"start": {"H249": [1.18, 0.2, 1.93], "N246": [0.23, 0.22, 1.58], "H247": [-0.22, -0.58, 2.0], "Si170": [1.01, -0.09, -1.24], "H248": [-0.22, 1.03, 1.99], "Si152": [-1.04, -1.2, -0.88], "O194": [2.19, -0.84, -0.42], "O91": [-0.19, 3.06, 0.27], "O213": [-2.18, -0.32, -0.08], "O97": [1.36, 1.48, -1.03], "O95": [-1.57, -1.62, -2.38], "Si169": [1.35, 2.72, 0.0], "Si167": [-2.71, 1.2, 0.09], "O203": [-2.12, 2.01, -1.23], "O235": [1.66, -3.23, 0.61], "O118": [1.23, -0.41, -2.84], "O229": [-2.28, 2.22, 1.33], "O220": [-0.79, -2.61, -0.07], "Si145": [2.65, -2.36, -0.31], "Si172": [-1.26, 3.37, -0.92], "O226": [2.12, 2.53, 1.38], "Si171": [0.23, -3.86, 0.17], "O112": [-0.19, -1.85, 3.81], "O182": [2.56, -3.0, -1.8], "O140": [-0.35, 4.0, -2.11], "O196": [-3.27, -0.46, 2.86], "Si164": [-2.75, -1.99, -3.41], "Si151": [1.29, -0.06, -4.39], "O108": [2.08, -0.48, 4.29], "O206": [-1.81, 1.3, 4.35], "O128": [0.24, 1.11, -4.72], "O67": [2.82, 2.05, 3.79], "Si159": [-1.36, -2.96, 4.02], "Si146": [0.94, -1.46, 4.91], "O237": [-3.86, -2.8, -2.55]}, "top, those over 0.1 Å from the start": {"H249": [0.0, 0.0, 0.0], "N246": [-0.5, -0.75, 0.73], "H247": [0.25, -1.34, 1.07], "Si170": [1.31, 0.23, -1.35], "H248": [-1.05, -0.43, 1.53], "Si152": [-1.55, -1.51, -0.56], "O194": [2.36, -0.79, -0.54], "O91": [-0.12, 2.56, 0.03], "O213": [-2.76, -0.47, -0.24], "O97": [2.1, 1.69, -1.08], "O95": [-1.51, -1.65, -2.2], "Si169": [1.49, 2.77, -0.04], "Si167": [-2.99, 1.13, -0.06], "O203": [-2.28, 1.87, -1.35], "O235": [1.21, -3.03, 0.36], "O118": [1.5, -0.25, -2.92], "O229": [-2.37, 2.04, 1.19], "O220": [-1.39, -3.06, -0.06], "Si145": [2.5, -2.36, -0.39], "Si172": [-1.23, 3.1, -1.02], "O226": [2.02, 2.73, 1.47], "Si171": [-0.06, -4.0, 0.04], "O140": [-0.35, 3.82, -2.18], "O196": [-3.39, -0.43, 2.82], "Si164": [-2.66, -1.98, -3.34], "Si151": [1.43, -0.02, -4.48], "O128": [0.32, 1.11, -4.79], "Si159": [-1.44, -2.98, 3.95]}, "end, those over 0.1 Å from the start": {"H249": [0.0, 0.52, -1.56], "N246": [-0.4, -0.76, 0.46], "H247": [0.18, -1.29, 1.09], "Si170": [1.43, 0.28, -1.5], "H248": [-0.48, 0.2, 0.75], "Si152": [-1.56, -1.52, -0.51], "O194": [2.14, -0.82, -0.56], "O91": [-0.13, 2.45, 0.03], "O213": [-2.84, -0.53, -0.23], "O97": [2.13, 1.68, -1.02], "O95": [-1.53, -1.68, -2.17], "Si169": [1.46, 2.75, 0.0], "Si167": [-3.04, 1.06, -0.02], "O203": [-2.32, 1.81, -1.32], "O235": [1.23, -3.14, 0.37], "O118": [1.71, -0.24, -3.01], "O229": [-2.4, 2.0, 1.22], "O220": [-1.41, -3.09, -0.02], "Si145": [2.42, -2.39, -0.42], "Si172": [-1.26, 3.03, -1.0], "O226": [1.98, 2.71, 1.5], "Si171": [-0.09, -4.04, 0.05], "O112": [-0.29, -1.87, 3.76], "O182": [2.46, -3.03, -1.9], "O140": [-0.37, 3.76, -2.16], "O196": [-3.46, -0.41, 2.82], "Si164": [-2.65, -2.0, -3.31], "Si151": [1.5, -0.04, -4.58], "O108": [1.97, -0.48, 4.26], "O206": [-1.91, 1.32, 4.3], "O128": [0.36, 1.06, -4.82], "O67": [2.72, 2.07, 3.86], "Si159": [-1.48, -2.97, 3.94], "Si146": [0.82, -1.46, 4.87]}}, "other_routes_in_r²SCAN": ["Its top lies 0.02 eV over the given one's."], "run_times": ["r²SCAN relaxation in our DFT code (245 atoms): 64 s on 16 vCPUs (AMD EPYC).", "r²SCAN single point with a search for lower states in our DFT code, 5 runs (244 to 248 atoms): 119 to 207 s each on 16 vCPUs (AMD EPYC, Intel Xeon).", "sketches of the reaction's routes from a model of springs: 6 s on 2 vCPUs (AMD EPYC).", "searches for saddles and their ends with a learned potential, and not DFT (248 atoms): 42 s on one shared H100.", "r²SCAN single point in our DFT code, 2 runs (248 atoms): 53 to 62 s each on 16 vCPUs (AMD EPYC, Intel Xeon).", "r²SCAN relaxation of a reaction's end in our DFT code, 5 runs (244 to 248 atoms): 146 to 264 s each on 16 vCPUs (Intel Xeon).", "r²SCAN elastic band in our DFT code, 2 runs (248 atoms): 991 to 1,871 s each on 16 vCPUs (AMD EPYC).", "HSE06 relaxation in our DFT code (245 atoms): 499 s on 16 vCPUs (AMD EPYC).", "HSE06 single point with a search for lower states in our DFT code, 5 runs (244 to 248 atoms): 34 to 39 s each on one H200.", "HSE06 relaxation of a reaction's end in our DFT code, 3 runs (244 to 248 atoms): 16 to 19 s each on one H200.", "HSE06 elastic band in our DFT code (248 atoms): 135 s on one H200.", "HISS single point with a search for lower states in our DFT code, 5 runs (244 to 248 atoms): 53 to 94 s each on one H200.", "RPBE single point with a search for lower states in our DFT code, 5 runs (244 to 248 atoms): 85 to 235 s each on 16 vCPUs (AMD EPYC).", "r²SCAN+rVV10 single point with a search for lower states in our DFT code, 5 runs (244 to 248 atoms): 113 to 202 s each on 16 vCPUs (AMD EPYC).", "r²SCAN displacements of hydrogen in our DFT code, 3 runs (248 atoms): 143 to 273 s each on 16 vCPUs (AMD EPYC)."]}